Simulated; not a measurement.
{"formula": "Y3Sn2", "space_group": "P4/mbm", "property": "a calculation that gave no result", "of": {"calculation": "the spins' linear response", "settings": {"transition": "Néel", "functional": "r2SCAN"}}, "method": {"name": "the spins' linear response, for the crystal as relaxed in r²SCAN", "program": "dft"}, "caution": "The crystal's structure or ground state is in some doubt; see the notes after the results.", "structure": {"cell": {"a": 8.036, "c": 4.421}, "sites": [["Y", "2a", 0, 0, 0], ["Y", "4h", 0.1692, 0.6692, 0.5], ["Sn", "4g", 0.3677, 0.8677, 0]], "relaxed_in": "r²SCAN", "starting_structure": "a calculated one from the Alexandria database"}, "ground_state": {"method": "r²SCAN", "program": "dft", "energy_above_hull_meV_per_atom": 79, "magnetic_order": "antiferromagnetic"}, "notes_on_the_results": {"notes": ["The calculation in r²SCAN gave no ordering temperature. The response couldn't be completed, as happens where a moment dies on the finer mesh or the state is unstable, so there are no values.", "The remaining notes are on the crystal's structure and ground state.", "Only some starts reach its moments, and DFT often gives such a metal moments that the real one lacks, so this one's may not be real."]}, "run_times": {"this_calculation": ["r²SCAN single point (10 atoms, 54 k-points, spin-polarised, light settings): 19 s on 4 vCPUs (AMD EPYC).", "r²SCAN single point with exchange couplings, stopped by an error (10 atoms, 324 k-points, spin-polarised): 2.9 min on 16 vCPUs (AMD EPYC).", "Together these used 47 vCPU-minutes."]}}